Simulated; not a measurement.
{"formula": "CuV6O15", "space_group": "P1", "property": "relaxed structure and formation energy", "method": {"name": "r²SCAN+U (U = 1 eV on V)", "program": "dft", "known_error": "On oxides and halides with a U in our tests, it missed measured formation enthalpies by 0.03 eV per atom and volumes by 1% on average. Its competing phases and elements may have used one too. Put on one zero, their energies agreed within 0.13 meV per atom in nine of ten, but about one magnetic run in fifty ended in another state."}, "notes": ["DFT took every step of the relaxation. No distortion of lower symmetry was looked for, except any that an order of spins or orbitals brings, so the crystal may be unstable against one.", "The hull is built from a list of measured and predicted phases of these elements, in the same method. Most of those were relaxed by a learned potential and then loosely by DFT, which in a few left the potential's cell as it was.", "The energies of the metals with a U, and of O₂, F₂ and Cl₂, each have a shift that is fitted to measured formation enthalpies.", "The states at the Fermi level are averaged over about 0.1 eV.", "A label such as Cu1 counts that element's sites, in the structure's order.", "The formation energy is relative to fcc Cu, V's fitted energy and O₂'s fitted energy.", "r²SCAN binds monovalent Cu in oxides too weakly against divalent Cu and the metal, by about 0.1 eV for each Cu atom in our test against measurement. So it makes Cu₂O unstable against CuO and Cu, though the real one is stable.", "r²SCAN+U can choose the wrong magnetic order, or give one to a crystal that really has none."], "caution": "Some of these results are doubtful; see the notes after them.", "structure": {"cell": {"a": 7.244, "b": 7.709, "c": 10.017, "alpha": 105.09, "beta": 90.52, "gamma": 103.3}, "sites": [["Cu", "1a", -0.0243, -0.0185, 0.0001], ["Cu", "1a", 0.5966, 0.9234, 0.2642], ["V", "1a", 0.1227, 0.2802, 0.5391], ["V", "1a", 0.1427, 0.3828, 0.2264], ["V", "1a", 0.235, 0.7302, 0.509], ["V", "1a", 0.3454, 0.1726, 0.7544], ["V", "1a", 0.4337, 0.5222, 0.0377], ["V", "1a", 0.4582, 0.628, 0.7273], ["V", "1a", 0.6237, 0.2895, 0.5471], ["V", "1a", 0.6483, 0.3645, 0.2226], ["V", "1a", 0.7278, 0.715, 0.4994], ["V", "1a", 0.8467, 0.1635, 0.7506], ["V", "1a", 0.9299, 0.5432, 0.0404], ["V", "1a", 0.9582, 0.6185, 0.72], ["O", "1a", 0.0621, 0.0851, 0.4314], ["O", "1a", 0.0665, 0.1607, 0.17], ["O", "1a", 0.1083, 0.2189, 0.7178], ["O", "1a", 0.1609, 0.4345, 0.4097], ["O", "1a", 0.1712, 0.487, 0.0666], ["O", "1a", 0.2048, 0.5838, 0.686], ["O", "1a", 0.2542, 0.7625, 0.3585], ["O", "1a", 0.2906, 0.9553, 0.6354], ["O", "1a", 0.3265, 0.1452, 0.9066], ["O", "1a", 0.3758, 0.3208, 0.5827], ["O", "1a", 0.4058, 0.4177, 0.198], ["O", "1a", 0.4214, 0.4724, 0.8558], ["O", "1a", 0.4685, 0.6933, 0.5502], ["O", "1a", 0.5079, 0.7446, 0.0944], ["O", "1a", 0.5185, 0.8217, 0.8367], ["O", "1a", 0.5858, 0.0888, 0.4333], ["O", "1a", 0.6155, 0.1425, 0.1815], ["O", "1a", 0.6088, 0.2199, 0.7238], ["O", "1a", 0.6591, 0.4337, 0.4056], ["O", "1a", 0.6651, 0.4535, 0.0553], ["O", "1a", 0.6888, 0.5712, 0.6705], ["O", "1a", 0.712, 0.7639, 0.3509], ["O", "1a", 0.7923, 0.9524, 0.6371], ["O", "1a", 0.8641, 0.1361, 0.9075], ["O", "1a", 0.8918, 0.3346, 0.5944], ["O", "1a", 0.9137, 0.4528, 0.2107], ["O", "1a", 0.9215, 0.4799, 0.862], ["O", "1a", 0.9798, 0.6888, 0.5429], ["O", "1a", 0.9624, 0.7658, 0.0838], ["O", "1a", 0.9973, 0.8204, 0.8319]], "relaxed_in": "r²SCAN+U (U = 1 eV on V)", "before_relaxation": {"source": "a calculated one from the Materials Project", "space_group": "P1", "cell": {"a": 7.373, "b": 7.927, "c": 10.273, "alpha": 106.68, "beta": 90.01, "gamma": 103.42}, "sites": [["Cu", "1a", 0, 0, 0], ["Cu", "1a", 0.478, 0.9073, 0.2642], ["V", "1a", 0.1237, 0.2836, 0.5347], ["V", "1a", 0.1456, 0.3853, 0.2261], ["V", "1a", 0.236, 0.7287, 0.5145], ["V", "1a", 0.3478, 0.1829, 0.7502], ["V", "1a", 0.432, 0.5218, 0.038], ["V", "1a", 0.4571, 0.6244, 0.729], ["V", "1a", 0.6236, 0.2885, 0.5409], ["V", "1a", 0.646, 0.378, 0.2249], ["V", "1a", 0.7335, 0.7246, 0.5117], ["V", "1a", 0.8486, 0.1791, 0.7517], ["V", "1a", 0.9325, 0.5306, 0.0394], ["V", "1a", 0.9568, 0.6185, 0.7233], ["O", "1a", 0.072, 0.0862, 0.4236], ["O", "1a", 0.0843, 0.1605, 0.1682], ["O", "1a", 0.1063, 0.2172, 0.7125], ["O", "1a", 0.161, 0.4361, 0.4108], ["O", "1a", 0.1685, 0.467, 0.0596], ["O", "1a", 0.2057, 0.5861, 0.6792], ["O", "1a", 0.2575, 0.7568, 0.3603], ["O", "1a", 0.29, 0.9535, 0.6311], ["O", "1a", 0.3336, 0.1567, 0.902], ["O", "1a", 0.3748, 0.3243, 0.5846], ["O", "1a", 0.4101, 0.4398, 0.2044], ["O", "1a", 0.4188, 0.4721, 0.8529], ["O", "1a", 0.4754, 0.6907, 0.5515], ["O", "1a", 0.4824, 0.7467, 0.0961], ["O", "1a", 0.5114, 0.8216, 0.8406], ["O", "1a", 0.5696, 0.0855, 0.4238], ["O", "1a", 0.5892, 0.1572, 0.1751], ["O", "1a", 0.6067, 0.2192, 0.7173], ["O", "1a", 0.6609, 0.4391, 0.4079], ["O", "1a", 0.6662, 0.4644, 0.0583], ["O", "1a", 0.6864, 0.5701, 0.6743], ["O", "1a", 0.7336, 0.7563, 0.3625], ["O", "1a", 0.7903, 0.9544, 0.6331], ["O", "1a", 0.8548, 0.1466, 0.9039], ["O", "1a", 0.8931, 0.3351, 0.5902], ["O", "1a", 0.9128, 0.4444, 0.2062], ["O", "1a", 0.9194, 0.4682, 0.8569], ["O", "1a", 0.9743, 0.6883, 0.5469], ["O", "1a", 0.9859, 0.7515, 0.0893], ["O", "1a", 0.9996, 0.8217, 0.84]]}}, "values": {"formation_energy_eV_per_atom": -2.203, "energy_above_hull_meV_per_atom": 17, "band_gap_eV": 0.0, "states_at_fermi_level_per_eV_per_atom": 0.21, "unenhanced_sommerfeld_coefficient_mJ_per_K2_per_mol_of_atoms": 0.49, "density_g_per_cm3": 3.86, "volume_Å3_per_atom": 11.91, "magnetic_order": "ferrimagnetic", "kind_of_order_is_decided_in_this_method": false, "net_moment_μB_per_formula_unit": 1.0, "dimensions_of_bonding": 3, "is_polar": true, "nearest_neighbours_Å": {"V–O": 1.57, "Cu–O": 1.85}, "neighbours": {"Cu1 and Cu2": "4 O at 1.85 to 2.05 Å [CuO₄, with angles of 86 to 158°]", "V1 and V6": "6 O (1 at 1.57, 4 at 1.81 to 1.96 and 1 at 2.36 to 2.37 Å) [VO₆ octahedron, uneven bonds, angles 74 to 107°]", "V2, V5, V8 and V11": "5 O at 1.61 to 2.00 Å [distorted VO₅ square pyramid]", "V3": "6 O (1 at 1.59, 3 at 1.82 to 1.85 and 2 at 2.17 to 2.32 Å) [VO₆ octahedron, uneven bonds, angles 72 to 108°]", "V4": "6 O (4 at 1.60 to 1.90 and 2 at 2.20 to 2.29 Å) [VO₆ octahedron, uneven bonds, angles 72 to 108°]", "V7 and V12": "6 O (1 at 1.63 and 5 at 1.89 to 2.16 Å) [VO₆ octahedron, uneven bonds, angles 77 to 103°]", "V9": "6 O (1 at 1.64 and 5 at 1.93 to 2.26 Å) [VO₆ octahedron, uneven bonds, angles 72 to 112°]", "V10": "6 O (2 at 1.65 to 1.68, 2 at 1.90 and 2 at 2.28 to 2.34 Å, the nearest two 108° apart) [VO₆ octahedron, uneven bonds, angles 69 to 108°]", "O1, O7, O9 and O15": "1 V at 1.57 to 1.60 Å", "O2, O14, O16, O17, O22, O24, O29 and O30": "1 V at 1.61 to 1.65 Å and 1 Cu at 1.85 to 2.05 Å (V–O–Cu 138 to 157°)", "O3, O5, O11, O13, O18, O20, O26 and O28": "3 V at 1.84 to 2.00 Å", "O4": "3 V (1 at 1.77, 1 at 1.96 and 1 at 2.17 Å)", "O6 and O10": "4 V (2 at 1.81 to 1.89 and 2 at 2.29 to 2.37 Å, the nearest two 154° apart)", "O8": "2 V at 1.74 and 1.82 Å (179° apart)", "O12": "3 V (1 at 1.76, 1 at 1.96 and 1 at 2.20 Å, the nearest two 133° apart)", "O19": "3 V (1 at 1.77, 1 at 2.00 and 1 at 2.07 Å)", "O21": "4 V at 1.88 to 2.26 Å", "O23": "2 V at 1.68 and 1.94 Å (177° apart)", "O25": "4 V (2 at 1.87 to 1.92 and 2 at 2.16 to 2.28 Å, the nearest two 146° apart)", "O27": "3 V (1 at 1.72, 1 at 1.97 and 1 at 2.34 Å, the nearest two 134° apart)"}, "shortest_distances_of_other_pairs_Å": {"V–V": 3.04, "Cu–V": 3.27, "Cu–Cu": 3.86}, "lowest_mixture_of_other_formulas": [{"formula": "CuV2O6", "space_group": "P-1", "share_of_atoms": 0.409, "formation_energy_eV_per_atom": -1.997, "structure_is_from": "the Materials Project"}, {"formula": "V3O7", "space_group": "C2/c", "share_of_atoms": 0.303, "formation_energy_eV_per_atom": -2.347, "structure_is_from": "the Materials Project"}, {"formula": "V6O13", "space_group": "C2/m", "share_of_atoms": 0.288, "formation_energy_eV_per_atom": -2.405, "structure_is_from": "the Materials Project"}], "energy_above_that_mixture_meV_per_atom": 17}, "notes_on_the_results": {"notes": ["The crystal's relaxation moved far from the starting structure.", "Through its 4 O, each Cu shares corners with 4 V. Through its 5 to 6 O, each V shares edges with 2 to 5 V, and corners with 0 to 1 Cu and 3 to 4 V (V–O–V 113 to 179°).", "Started from a learned potential's guess instead, DFT ends with 2 of the 44 atoms over 0.15 Å from the places that are given, by up to 0.62 Å for Cu, and with other spins. That is 60 meV higher for all 44 atoms together.", "No other structure of this formula was found to lie lower.", "The magnetic order is undecided, since the lowest states are too close to rank with confidence.", "Occupations of the d shells' natural orbitals, out of 1 for each spin, with U = 1 eV on V: V1, majority 0.40, 0.35, 0.33, 0.32, 0.28 and minority 0.39, 0.32 × 2, 0.31, 0.17; V2, majority 0.37, 0.34, 0.33, 0.32, 0.26 and minority 0.37, 0.34, 0.31, 0.30, 0.22; V3, majority 0.39, 0.34, 0.33, 0.31 × 2 and minority 0.38, 0.32, 0.31, 0.30, 0.21; V4, majority 0.39, 0.34, 0.33, 0.31, 0.28 and minority 0.39, 0.33, 0.31, 0.30, 0.23. Other sites are left out.", "The electrons with a U may settle in several states, and this is the lowest that a search found in this cell.", "Any gap is under 0.05 eV. Its Fermi level lies less than 0.1 eV below a gap of about 0.4 eV, with 1 hole between them for every 44 atoms.", "The crystal comes out as a metal with its U, which suits insulators: a U favours moments, and an order of charges or orbitals that would open a gap can be missed."]}, "run_times": {"relaxation_and_ground_state": ["The learned potential PET-OMat, first guess at the structure, which DFT may not use (44 atoms): 18 s on 4 vCPUs (Intel Xeon).", "r²SCAN+U single point, 2 runs (44 atoms): 5 s (24 k-points, spin-polarised) and 6 s (196 k-points) on one H100 GPU.", "r²SCAN+U single point, 6 runs (44 atoms, spin-polarised): from 34 s (12 k-points, light settings) to 4.7 min (24 k-points) on 4 vCPUs, summing to 12 min.", "r²SCAN+U single point, 39 runs: from 44 s (44 atoms, 60 k-points, light settings) to 5.5 min (44 atoms, 196 k-points, spin-polarised) on 16 vCPUs, summing to 72 min.", "r²SCAN+U single point (88 atoms, 98 k-points, spin-polarised): 7.3 min on 32 vCPUs (AMD EPYC).", "r²SCAN+U search for the lowest filling of the orbitals, 3 runs (44 atoms, 6 k-points, spin-polarised, light settings): 2.0 to 5.2 min each on 4 vCPUs, summing to 12 min.", "r²SCAN+U search for the lowest filling of the orbitals (44 atoms, 6 k-points, spin-polarised, light settings): 45 s on 16 vCPUs (AMD EPYC).", "r²SCAN+U relaxation, 4 runs (44 atoms): from 1.7 min (75 k-points, 7 steps) to 12 min (75 k-points, spin-polarised, 14 steps) on 16 vCPUs, summing to 19 min.", "r²SCAN+U relaxation, 2 runs (44 atoms, spin-polarised): 25 s (36 k-points, 26 steps) and 29 s (75 k-points, 18 steps) on one H100 GPU.", "r²SCAN+U relaxation (44 atoms, 196 k-points, spin-polarised, 10 steps): 9.5 min on 32 vCPUs (AMD EPYC).", "r²SCAN+U single point, 5 runs (44 atoms, 60 k-points, spin-polarised, light settings): 2.7 to 4.2 min each on 16 vCPUs (AMD EPYC), summing to 17 min.", "r²SCAN+U single point (44 atoms, 12 k-points, spin-polarised, light settings): 2.3 min on 4 vCPUs (Intel Xeon 6975P-C).", "r²SCAN+U single point with band energies (44 atoms, 196 k-points, bands at 261 k-points, spin-polarised): 7.1 min on 16 vCPUs (AMD EPYC).", "r²SCAN+U single point with band energies (44 atoms, 196 k-points, bands at 68 k-points, spin-polarised): 11 s on one H100 GPU.", "Together these used 41 vCPU-hours and 76 s of an H100."]}}